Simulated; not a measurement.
{"material": "amorphous Hf₀.₉Zn₀.₁O₁.₆₃N₀.₁₈ on GaN", "family": "amorphous insulators on GaN and silicon carbide", "design": {"channel": "GaN", "host": "Hf", "guest": "Zn", "share": 0.1, "nitrogen": 0.1}, "what": "one periodic stack of amorphous Hf₀.₉Zn₀.₁O₁.₆₃N₀.₁₈ and GaN(0001), with two interfaces", "formula": "Ga120Hf35Zn4H18N128O71", "method": "Quenched from the melt with the learned potential PET-MAD, and partly relaxed in r²SCAN with the channel's inner planes held. The barriers use this stack's line-up, HSE06 edges for the channel, and dielectric-dependent PBE0 edges for the vibrating glass. The channel is two mirrored halves, whose backs are capped with hydrogen and face each other across a gap.", "check_against_measurements": {"summary": "Barriers for holes were compared with 18 photoemission values from three groups, mostly of simple oxides on GaN. A change of insulator within one group's values was 0.63 eV off, against 1.03 eV for predicting no change, but among the metal oxides alone it was hardly better than predicting no change. Barriers for electrons failed the same check (1.6 eV off, no better than no change), and oxynitrides, the interface's own dipole and the other properties are unchecked.", "properties": {"barrier for holes": {"bar": "missed, with an error in a change of 0.63 eV, where 0.5 was allowed and predicting no change gives 1.03", "least_change_taken_as_resolved": "0.65 eV"}}, "failed": {"barrier for electrons": "an error in a change of 1.63 eV, against a bar of 0.50 and 1.60 for predicting no change"}}, "known_limit": "Against 12 measured cases on GaN and SiC, ten of this method's conduction edges were within about 0.8 eV, as often high as low. MgO's was about 3 eV too low, and that of an oxide of Al and Ti 1.5 eV too high. So a change in the barrier for electrons between insulators was no better than predicting none.", "caveats": ["By our own rule, a cell is partly crystallised if its cations' strongest Bragg peak is over half a perfect crystal's. Glassy ones have 0.15 to 0.4 of it, and some lie between.", "The hybrid's gaps of these glasses can miss those of real films by about 2 eV either way. Silica's is 9.9 eV against a measured 8.9 (Afanas'ev and Stesmans, 2000), and MgO's barriers on GaN are 2.3 eV for holes and 0.1 for electrons, against a measured 1.2 and 2.8 (Supardan and colleagues, 2019)."], "against_photoemission": "This very pair wasn't compared. In the check's HfO₂ on GaN, the barrier for holes is 0.31 eV above the median of 2 series of measurements (whose values span 1.3 eV). Nitrogen moves the valence edge, and this design may miss by another amount.", "quench_ps": 13.8, "partly_crystallised": false, "strongest_bragg_peak_of_the_cations": 0.263, "barriers_ev": {"electrons": 1.373, "holes": 0.592}, "r2scan_gap_at_one_k_point_ev": 2.063, "largest_force_left_ev_angstrom": 0.08, "structure_from_learned_potential": {"lattice_angstrom": [[9.567, 5.524, 0.0], [-9.567, 5.524, 0.0], [0.0, 0.0, 44.303]], "sites_fractional": [["Ga", 0.9992, 0.5001, 0.632], ["Ga", 0.1697, 0.8291, 0.6312], ["Ga", 0.9978, 0.9965, 0.631], ["Ga", 0.162, 0.3274, 0.6326], ["Ga", 0.3285, 0.6607, 0.6328], ["Ga", 0.3328, 0.1661, 0.6303], ["Ga", 0.4974, 0.494, 0.6359], ["Ga", 0.6611, 0.8241, 0.6332], ["Ga", 0.5011, 0.9972, 0.6342], ["Ga", 0.6614, 0.328, 0.6326], ["Ga", 0.8287, 0.6633, 0.6342], ["Ga", 0.8326, 0.1632, 0.6313], ["N", 0.1661, 0.6623, 0.6175], ["N", 0.3362, 0.9985, 0.6183], ["N", 0.1644, 0.1641, 0.6173], ["N", 0.3323, 0.4957, 0.6198], ["N", 0.4959, 0.8283, 0.6192], ["N", 0.4995, 0.3333, 0.6182], ["N", 0.6625, 0.659, 0.619], ["N", 0.8277, 0.9921, 0.6186], ["N", 0.6647, 0.1637, 0.6187], ["N", 0.8295, 0.4967, 0.6193], ["N", 0.9982, 0.8269, 0.6193], ["N", 0.9985, 0.3331, 0.6184], ["Ga", 0.167, 0.666, 0.5739], ["Ga", 0.3345, 0.9999, 0.5743], ["Ga", 0.1665, 0.1668, 0.5738], ["Ga", 0.334, 0.4995, 0.5752], ["Ga", 0.4995, 0.8329, 0.5749], ["Ga", 0.5005, 0.3345, 0.5744], ["Ga", 0.6659, 0.6651, 0.575], ["Ga", 0.8321, 0.9984, 0.5744], ["Ga", 0.6659, 0.1662, 0.5746], ["Ga", 0.8327, 0.4998, 0.5749], ["Ga", 0.9993, 0.8318, 0.5747], ["Ga", 0.0002, 0.3337, 0.5743], ["N", 0.0, 0.5, 0.5602], ["N", 0.1667, 0.8333, 0.5602], ["N", 0.0, 0.0, 0.5602], ["N", 0.1667, 0.3333, 0.5602], ["N", 0.3333, 0.6667, 0.5602], ["N", 0.3333, 0.1667, 0.5602], ["N", 0.5, 0.5, 0.5602], ["N", 0.6667, 0.8333, 0.5602], ["N", 0.5, 0.0, 0.5602], ["N", 0.6667, 0.3333, 0.5602], ["N", 0.8333, 0.6667, 0.5602], ["N", 0.8333, 0.1667, 0.5602], ["Ga", 0.0, 0.5, 0.5161], ["Ga", 0.1667, 0.8333, 0.5161], ["Ga", 0.0, 0.0, 0.5161], ["Ga", 0.1667, 0.3333, 0.5161], ["Ga", 0.3333, 0.6667, 0.5161], ["Ga", 0.3333, 0.1667, 0.5161], ["Ga", 0.5, 0.5, 0.5161], ["Ga", 0.6667, 0.8333, 0.5161], ["Ga", 0.5, 0.0, 0.5161], ["Ga", 0.6667, 0.3333, 0.5161], ["Ga", 0.8333, 0.6667, 0.5161], ["Ga", 0.8333, 0.1667, 0.5161], ["N", 0.1667, 0.6667, 0.5016], ["N", 0.3333, 1.0, 0.5016], ["N", 0.1667, 0.1667, 0.5016], ["N", 0.3333, 0.5, 0.5016], ["N", 0.5, 0.8333, 0.5016], ["N", 0.5, 0.3333, 0.5016], ["N", 0.6667, 0.6667, 0.5016], ["N", 0.8333, 1.0, 0.5016], ["N", 0.6667, 0.1667, 0.5016], ["N", 0.8333, 0.5, 0.5016], ["N", 0.0, 0.8333, 0.5016], ["N", 1.0, 0.3333, 0.5016], ["Ga", 0.1667, 0.6667, 0.4574], ["Ga", 0.3333, 1.0, 0.4574], ["Ga", 0.1667, 0.1667, 0.4574], ["Ga", 0.3333, 0.5, 0.4574], ["Ga", 0.5, 0.8333, 0.4574], ["Ga", 0.5, 0.3333, 0.4574], ["Ga", 0.6667, 0.6667, 0.4574], ["Ga", 0.8333, 1.0, 0.4574], ["Ga", 0.6667, 0.1667, 0.4574], ["Ga", 0.8333, 0.5, 0.4574], ["Ga", 0.0, 0.8333, 0.4574], ["Ga", 1.0, 0.3333, 0.4574], ["N", 0.0, 0.5, 0.443], ["N", 0.1667, 0.8333, 0.443], ["N", 0.0, 0.0, 0.443], ["N", 0.1667, 0.3333, 0.443], ["N", 0.3333, 0.6667, 0.443], ["N", 0.3333, 0.1667, 0.443], ["N", 0.5, 0.5, 0.443], ["N", 0.6667, 0.8333, 0.443], ["N", 0.5, 0.0, 0.443], ["N", 0.6667, 0.3333, 0.443], ["N", 0.8333, 0.6667, 0.443], ["N", 0.8333, 0.1667, 0.443], ["Ga", 0.0, 0.5, 0.3988], ["Ga", 0.1667, 0.8333, 0.3988], ["Ga", 0.0, 0.0, 0.3988], ["Ga", 0.1667, 0.3333, 0.3988], ["Ga", 0.3333, 0.6667, 0.3988], ["Ga", 0.3333, 0.1667, 0.3988], ["Ga", 0.5, 0.5, 0.3988], ["Ga", 0.6667, 0.8333, 0.3988], ["Ga", 0.5, 0.0, 0.3988], ["Ga", 0.6667, 0.3333, 0.3988], ["Ga", 0.8333, 0.6667, 0.3988], ["Ga", 0.8333, 0.1667, 0.3988], ["N", 0.1667, 0.6667, 0.3844], ["N", 0.3333, 1.0, 0.3844], ["N", 0.1667, 0.1667, 0.3844], ["N", 0.3333, 0.5, 0.3844], ["N", 0.5, 0.8333, 0.3844], ["N", 0.5, 0.3333, 0.3844], ["N", 0.6667, 0.6667, 0.3844], ["N", 0.8333, 1.0, 0.3844], ["N", 0.6667, 0.1667, 0.3844], ["N", 0.8333, 0.5, 0.3844], ["N", 0.0, 0.8333, 0.3844], ["N", 1.0, 0.3333, 0.3844], ["H", 0.3333, 1.0, 0.3613], ["H", 0.1667, 0.1667, 0.3613], ["H", 0.3333, 0.5, 0.3613], ["H", 0.5, 0.8333, 0.3613], ["H", 0.6667, 0.6667, 0.3613], ["H", 0.6667, 0.1667, 0.3613], ["H", 0.8333, 0.5, 0.3613], ["H", 0.0, 0.8333, 0.3613], ["H", 1.0, 0.3333, 0.3613], ["Ga", 0.9976, 0.4978, 0.0023], ["Ga", 0.1658, 0.8372, 0.0017], ["Ga", 0.9969, 0.0008, 0.9962], ["Ga", 0.1711, 0.3358, 0.9983], ["Ga", 0.3266, 0.6643, 0.0027], ["Ga", 0.3335, 0.1666, 0.9991], ["Ga", 0.5017, 0.5033, 0.0002], ["Ga", 0.6685, 0.8343, 0.0025], ["Ga", 0.5022, 0.0024, 0.0027], ["Ga", 0.6659, 0.3315, 0.9983], ["Ga", 0.8329, 0.6682, 0.9992], ["Ga", 0.8367, 0.1703, 0.9987], ["N", 0.162, 0.6678, 0.0155], ["N", 0.3342, 0.002, 0.0148], ["N", 0.1661, 0.1647, 0.0134], ["N", 0.3336, 0.5016, 0.0149], ["N", 0.4981, 0.8317, 0.0149], ["N", 0.5008, 0.3327, 0.0135], ["N", 0.6678, 0.6676, 0.0151], ["N", 0.8344, 0.0038, 0.0139], ["N", 0.6707, 0.1692, 0.0145], ["N", 0.8295, 0.4993, 0.0137], ["N", 0.998, 0.8361, 0.014], ["N", 0.0033, 0.3338, 0.0145], ["Ga", 0.1659, 0.6669, 0.0594], ["Ga", 0.3332, 0.0009, 0.059], ["Ga", 0.1662, 0.1659, 0.0576], ["Ga", 0.333, 0.4992, 0.0587], ["Ga", 0.5, 0.833, 0.0592], ["Ga", 0.5002, 0.3328, 0.058], ["Ga", 0.6669, 0.6662, 0.0589], ["Ga", 0.8349, 0.0015, 0.0582], ["Ga", 0.6685, 0.168, 0.0586], ["Ga", 0.8321, 0.4999, 0.0582], ["Ga", 0.9991, 0.8342, 0.0581], ["Ga", 0.0009, 0.3328, 0.0585], ["N", 0.0, 0.5, 0.0731], ["N", 0.1667, 0.8333, 0.0731], ["N", 0.0, 0.0, 0.0731], ["N", 0.1667, 0.3333, 0.0731], ["N", 0.3333, 0.6667, 0.0731], ["N", 0.3333, 0.1667, 0.0731], ["N", 0.5, 0.5, 0.0731], ["N", 0.6667, 0.8333, 0.0731], ["N", 0.5, 0.0, 0.0731], ["N", 0.6667, 0.3333, 0.0731], ["N", 0.8333, 0.6667, 0.0731], ["N", 0.8333, 0.1667, 0.0731], ["Ga", 0.0, 0.5, 0.1172], ["Ga", 0.1667, 0.8333, 0.1172], ["Ga", 0.0, 0.0, 0.1172], ["Ga", 0.1667, 0.3333, 0.1172], ["Ga", 0.3333, 0.6667, 0.1172], ["Ga", 0.3333, 0.1667, 0.1172], ["Ga", 0.5, 0.5, 0.1172], ["Ga", 0.6667, 0.8333, 0.1172], ["Ga", 0.5, 0.0, 0.1172], ["Ga", 0.6667, 0.3333, 0.1172], ["Ga", 0.8333, 0.6667, 0.1172], ["Ga", 0.8333, 0.1667, 0.1172], ["N", 0.1667, 0.6667, 0.1317], ["N", 0.3333, 1.0, 0.1317], ["N", 0.1667, 0.1667, 0.1317], ["N", 0.3333, 0.5, 0.1317], ["N", 0.5, 0.8333, 0.1317], ["N", 0.5, 0.3333, 0.1317], ["N", 0.6667, 0.6667, 0.1317], ["N", 0.8333, 1.0, 0.1317], ["N", 0.6667, 0.1667, 0.1317], ["N", 0.8333, 0.5, 0.1317], ["N", 0.0, 0.8333, 0.1317], ["N", 1.0, 0.3333, 0.1317], ["Ga", 0.1667, 0.6667, 0.1759], ["Ga", 0.3333, 1.0, 0.1759], ["Ga", 0.1667, 0.1667, 0.1759], ["Ga", 0.3333, 0.5, 0.1759], ["Ga", 0.5, 0.8333, 0.1759], ["Ga", 0.5, 0.3333, 0.1759], ["Ga", 0.6667, 0.6667, 0.1759], ["Ga", 0.8333, 1.0, 0.1759], ["Ga", 0.6667, 0.1667, 0.1759], ["Ga", 0.8333, 0.5, 0.1759], ["Ga", 0.0, 0.8333, 0.1759], ["Ga", 1.0, 0.3333, 0.1759], ["N", 0.0, 0.5, 0.1903], ["N", 0.1667, 0.8333, 0.1903], ["N", 0.0, 0.0, 0.1903], ["N", 0.1667, 0.3333, 0.1903], ["N", 0.3333, 0.6667, 0.1903], ["N", 0.3333, 0.1667, 0.1903], ["N", 0.5, 0.5, 0.1903], ["N", 0.6667, 0.8333, 0.1903], ["N", 0.5, 0.0, 0.1903], ["N", 0.6667, 0.3333, 0.1903], ["N", 0.8333, 0.6667, 0.1903], ["N", 0.8333, 0.1667, 0.1903], ["Ga", 0.0, 0.5, 0.2345], ["Ga", 0.1667, 0.8333, 0.2345], ["Ga", 0.0, 0.0, 0.2345], ["Ga", 0.1667, 0.3333, 0.2345], ["Ga", 0.3333, 0.6667, 0.2345], ["Ga", 0.3333, 0.1667, 0.2345], ["Ga", 0.5, 0.5, 0.2345], ["Ga", 0.6667, 0.8333, 0.2345], ["Ga", 0.5, 0.0, 0.2345], ["Ga", 0.6667, 0.3333, 0.2345], ["Ga", 0.8333, 0.6667, 0.2345], ["Ga", 0.8333, 0.1667, 0.2345], ["N", 0.1667, 0.6667, 0.2489], ["N", 0.3333, 1.0, 0.2489], ["N", 0.1667, 0.1667, 0.2489], ["N", 0.3333, 0.5, 0.2489], ["N", 0.5, 0.8333, 0.2489], ["N", 0.5, 0.3333, 0.2489], ["N", 0.6667, 0.6667, 0.2489], ["N", 0.8333, 1.0, 0.2489], ["N", 0.6667, 0.1667, 0.2489], ["N", 0.8333, 0.5, 0.2489], ["N", 0.0, 0.8333, 0.2489], ["N", 1.0, 0.3333, 0.2489], ["H", 0.3333, 1.0, 0.272], ["H", 0.1667, 0.1667, 0.272], ["H", 0.3333, 0.5, 0.272], ["H", 0.5, 0.8333, 0.272], ["H", 0.6667, 0.6667, 0.272], ["H", 0.6667, 0.1667, 0.272], ["H", 0.8333, 0.5, 0.272], ["H", 0.0, 0.8333, 0.272], ["H", 1.0, 0.3333, 0.272], ["O", 0.8452, 0.1616, 0.6722], ["Hf", 0.7576, 0.2837, 0.8185], ["O", 0.4747, 0.637, 0.722], ["O", 0.0001, 0.5421, 0.6733], ["O", 0.4724, 0.9471, 0.9082], ["N", 0.4698, 0.8413, 0.8545], ["O", 0.3284, 0.0772, 0.7223], ["Hf", 0.4876, 0.8212, 0.9408], ["O", 0.97, 0.5686, 0.7331], ["Hf", 0.714, 0.13, 0.7055], ["N", 0.7778, 0.7839, 0.7455], ["N", 0.9806, 0.9979, 0.953], ["Hf", 0.0341, 0.1985, 0.9317], ["O", 0.2653, 0.1406, 0.8097], ["N", 0.1908, 0.3324, 0.9564], ["N", 0.5552, 0.1601, 0.7996], ["O", 0.3272, 0.0071, 0.8465], ["Hf", 0.7863, 0.7894, 0.9305], ["O", 0.5358, 0.9883, 0.6757], ["Hf", 0.4797, 0.2906, 0.8099], ["Zn", 0.7205, 0.4896, 0.7651], ["O", 0.3232, 0.0497, 0.9006], ["O", 0.1515, 0.4891, 0.7247], ["Hf", 0.3632, 0.3517, 0.9334], ["O", 0.404, 0.3158, 0.8509], ["Hf", 0.3019, 0.8646, 0.8777], ["O", 0.1217, 0.8059, 0.9037], ["O", 0.5715, 0.1699, 0.7258], ["Zn", 0.3096, 0.6866, 0.7743], ["O", 0.9972, 0.3324, 0.9038], ["O", 0.9532, 0.3938, 0.8399], ["Hf", 0.4094, 0.6399, 0.8736], ["O", 0.6568, 0.479, 0.7241], ["O", 0.8977, 0.1602, 0.7343], ["O", 0.0697, 0.8095, 0.7189], ["O", 0.4276, 0.492, 0.8983], ["O", 0.338, 0.1629, 0.6716], ["O", 0.067, 0.9412, 0.8473], ["O", 0.0098, 0.754, 0.7906], ["O", 0.5089, 0.9984, 0.9608], ["Zn", 0.9996, 0.1499, 0.6958], ["Hf", 0.6312, 0.6837, 0.8093], ["Hf", 0.1303, 0.6683, 0.9358], ["O", 0.5904, 0.7926, 0.9045], ["O", 0.2314, 0.4989, 0.8488], ["O", 0.1988, 0.8368, 0.6725], ["Hf", 0.5806, 0.4599, 0.8757], ["O", 0.8215, 0.7614, 0.8344], ["Hf", 0.8466, 0.3446, 0.9301], ["O", 0.4994, 0.4998, 0.9593], ["O", 0.6705, 0.3011, 0.9562], ["O", 0.3453, 0.8752, 0.7934], ["O", 0.6649, 0.3839, 0.8413], ["O", 0.6727, 0.9368, 0.7187], ["Hf", 0.9746, 0.388, 0.7534], ["Hf", 0.4819, 0.8102, 0.7003], ["O", 0.4806, 0.7228, 0.7945], ["O", 0.953, 0.8793, 0.9025], ["Hf", 0.7849, 0.9791, 0.7597], ["Hf", 0.8232, 0.4852, 0.6979], ["O", 0.6898, 0.1825, 0.9039], ["Hf", 0.9428, 0.7414, 0.8709], ["O", 0.8412, 0.4381, 0.7839], ["O", 0.154, 0.3218, 0.6742], ["O", 0.3076, 0.6842, 0.9603], ["O", 0.6075, 0.9973, 0.767], ["O", 0.2117, 0.9773, 0.7685], ["O", 0.3124, 0.3129, 0.7241], ["Hf", 0.1393, 0.983, 0.9285], ["O", 0.7993, 0.6447, 0.6769], ["Hf", 0.5429, 0.9366, 0.8114], ["O", 0.165, 0.8429, 0.9591], ["Hf", 0.2988, 0.4616, 0.7025], ["O", 0.9501, 0.5399, 0.9048], ["N", 0.0951, 0.6991, 0.8488], ["O", 0.6917, 0.0971, 0.8396], ["Zn", 0.0176, 0.5971, 0.8096], ["N", 0.1756, 0.1734, 0.9048], ["O", 0.5427, 0.6004, 0.8475], ["Hf", 0.4705, 0.2739, 0.7069], ["O", 0.3448, 0.1601, 0.9556], ["O", 0.9087, 0.2495, 0.7919], ["O", 0.185, 0.32, 0.7795], ["O", 0.728, 0.9115, 0.806], ["O", 0.6587, 0.8323, 0.96], ["Hf", 0.987, 0.8531, 0.7553], ["O", 0.7512, 0.6319, 0.8929], ["Hf", 0.1907, 0.9135, 0.8119], ["Hf", 0.2171, 0.1735, 0.762], ["O", 0.9761, 0.0055, 0.7836], ["O", 0.4795, 0.469, 0.6784], ["O", 0.5915, 0.4991, 0.7924], ["O", 0.829, 0.3294, 0.7199], ["O", 0.6541, 0.3239, 0.6752], ["Hf", 0.6628, 0.6661, 0.7077], ["O", 0.8668, 0.2026, 0.9564], ["O", 0.8198, 0.9881, 0.8704], ["O", 0.8277, 0.6821, 0.9577], ["O", 0.3113, 0.6501, 0.6762], ["N", 0.2593, 0.662, 0.9], ["Hf", 0.6494, 0.9943, 0.8795], ["O", 0.1268, 0.5307, 0.7863], ["O", 0.4331, 0.2498, 0.7636], ["O", 0.017, 0.0065, 0.672], ["O", 0.9931, 0.5008, 0.96], ["O", 0.6216, 0.7696, 0.6735], ["O", 0.3319, 0.7916, 0.7308], ["Hf", 0.0766, 0.515, 0.874], ["Hf", 0.4398, 0.0558, 0.7601], ["Hf", 0.1014, 0.3497, 0.8161], ["O", 0.074, 0.048, 0.7289], ["Hf", 0.5067, 0.142, 0.9283], ["O", 0.0792, 0.1837, 0.8402], ["Hf", 0.1684, 0.9881, 0.6941], ["Hf", 0.1452, 0.6758, 0.7066], ["O", 0.5221, 0.3207, 0.9089], ["Hf", 0.2342, 0.1396, 0.8626], ["Hf", 0.9104, 0.9818, 0.8324]]}, "structure_after_r2scan": {"lattice_angstrom": [[9.567, 5.524, 0.0], [-9.567, 5.524, 0.0], [0.0, 0.0, 44.303]], "sites_fractional": [["Ga", 0.0023, 0.5037, 0.6329], ["Ga", 0.1719, 0.8332, 0.6314], ["Ga", 0.0001, 0.0007, 0.6313], ["Ga", 0.1656, 0.3317, 0.6332], ["Ga", 0.3316, 0.6652, 0.6335], ["Ga", 0.3361, 0.1694, 0.6308], ["Ga", 0.5002, 0.4975, 0.6362], ["Ga", 0.6641, 0.828, 0.6336], ["Ga", 0.5044, 0.0011, 0.6336], ["Ga", 0.6661, 0.3312, 0.6333], ["Ga", 0.8312, 0.6664, 0.6347], ["Ga", 0.8362, 0.1681, 0.6313], ["N", 0.1687, 0.6661, 0.618], ["N", 0.3387, 0.002, 0.6182], ["N", 0.1677, 0.168, 0.6176], ["N", 0.3353, 0.4999, 0.6201], ["N", 0.4987, 0.8312, 0.6192], ["N", 0.5036, 0.3365, 0.6187], ["N", 0.6651, 0.6625, 0.6192], ["N", 0.8302, 0.9963, 0.6187], ["N", 0.6682, 0.1675, 0.6184], ["N", 0.833, 0.5003, 0.6196], ["N", 0.0001, 0.8307, 0.6194], ["N", 0.0028, 0.3377, 0.6184], ["Ga", 0.1672, 0.6662, 0.5743], ["Ga", 0.3347, 0.0004, 0.5744], ["Ga", 0.1669, 0.1674, 0.5741], ["Ga", 0.3342, 0.5001, 0.5755], ["Ga", 0.4997, 0.833, 0.575], ["Ga", 0.5011, 0.3349, 0.5748], ["Ga", 0.6661, 0.6655, 0.5753], ["Ga", 0.8322, 0.9989, 0.5746], ["Ga", 0.6664, 0.1668, 0.5746], ["Ga", 0.8331, 0.5002, 0.5752], ["Ga", 0.9994, 0.8322, 0.5749], ["Ga", 0.0009, 0.3345, 0.5746], ["N", 0.0, 0.5, 0.5602], ["N", 0.1667, 0.8333, 0.5602], ["N", 0.0, 0.0, 0.5602], ["N", 0.1667, 0.3333, 0.5602], ["N", 0.3333, 0.6667, 0.5602], ["N", 0.3333, 0.1667, 0.5602], ["N", 0.5, 0.5, 0.5602], ["N", 0.6667, 0.8333, 0.5602], ["N", 0.5, 0.0, 0.5602], ["N", 0.6667, 0.3333, 0.5602], ["N", 0.8333, 0.6667, 0.5602], ["N", 0.8333, 0.1667, 0.5602], ["Ga", 0.0, 0.5, 0.5161], ["Ga", 0.1667, 0.8333, 0.5161], ["Ga", 0.0, 0.0, 0.5161], ["Ga", 0.1667, 0.3333, 0.5161], ["Ga", 0.3333, 0.6667, 0.5161], ["Ga", 0.3333, 0.1667, 0.5161], ["Ga", 0.5, 0.5, 0.5161], ["Ga", 0.6667, 0.8333, 0.5161], ["Ga", 0.5, 0.0, 0.5161], ["Ga", 0.6667, 0.3333, 0.5161], ["Ga", 0.8333, 0.6667, 0.5161], ["Ga", 0.8333, 0.1667, 0.5161], ["N", 0.1667, 0.6667, 0.5016], ["N", 0.3333, 1.0, 0.5016], ["N", 0.1667, 0.1667, 0.5016], ["N", 0.3333, 0.5, 0.5016], ["N", 0.5, 0.8333, 0.5016], ["N", 0.5, 0.3333, 0.5016], ["N", 0.6667, 0.6667, 0.5016], ["N", 0.8333, 1.0, 0.5016], ["N", 0.6667, 0.1667, 0.5016], ["N", 0.8333, 0.5, 0.5016], ["N", 0.0, 0.8333, 0.5016], ["N", 1.0, 0.3333, 0.5016], ["Ga", 0.1667, 0.6667, 0.4574], ["Ga", 0.3333, 1.0, 0.4574], ["Ga", 0.1667, 0.1667, 0.4574], ["Ga", 0.3333, 0.5, 0.4574], ["Ga", 0.5, 0.8333, 0.4574], ["Ga", 0.5, 0.3333, 0.4574], ["Ga", 0.6667, 0.6667, 0.4574], ["Ga", 0.8333, 1.0, 0.4574], ["Ga", 0.6667, 0.1667, 0.4574], ["Ga", 0.8333, 0.5, 0.4574], ["Ga", 0.0, 0.8333, 0.4574], ["Ga", 1.0, 0.3333, 0.4574], ["N", 0.0, 0.5, 0.443], ["N", 0.1667, 0.8333, 0.443], ["N", 0.0, 0.0, 0.443], ["N", 0.1667, 0.3333, 0.443], ["N", 0.3333, 0.6667, 0.443], ["N", 0.3333, 0.1667, 0.443], ["N", 0.5, 0.5, 0.443], ["N", 0.6667, 0.8333, 0.443], ["N", 0.5, 0.0, 0.443], ["N", 0.6667, 0.3333, 0.443], ["N", 0.8333, 0.6667, 0.443], ["N", 0.8333, 0.1667, 0.443], ["Ga", 0.0, 0.5, 0.3988], ["Ga", 0.1667, 0.8333, 0.3988], ["Ga", 0.0, 0.0, 0.3988], ["Ga", 0.1667, 0.3333, 0.3988], ["Ga", 0.3333, 0.6667, 0.3988], ["Ga", 0.3333, 0.1667, 0.3988], ["Ga", 0.5, 0.5, 0.3988], ["Ga", 0.6667, 0.8333, 0.3988], ["Ga", 0.5, 0.0, 0.3988], ["Ga", 0.6667, 0.3333, 0.3988], ["Ga", 0.8333, 0.6667, 0.3988], ["Ga", 0.8333, 0.1667, 0.3988], ["N", 0.1667, 0.6667, 0.3844], ["N", 0.3333, 1.0, 0.3844], ["N", 0.1667, 0.1667, 0.3844], ["N", 0.3333, 0.5, 0.3844], ["N", 0.5, 0.8333, 0.3844], ["N", 0.5, 0.3333, 0.3844], ["N", 0.6667, 0.6667, 0.3844], ["N", 0.8333, 1.0, 0.3844], ["N", 0.6667, 0.1667, 0.3844], ["N", 0.8333, 0.5, 0.3844], ["N", 0.0, 0.8333, 0.3844], ["N", 1.0, 0.3333, 0.3844], ["H", 0.3333, 1.0, 0.3613], ["H", 0.1667, 0.1667, 0.3613], ["H", 0.3333, 0.5, 0.3613], ["H", 0.5, 0.8333, 0.3613], ["H", 0.6667, 0.6667, 0.3613], ["H", 0.6667, 0.1667, 0.3613], ["H", 0.8333, 0.5, 0.3613], ["H", 0.0, 0.8333, 0.3613], ["H", 1.0, 0.3333, 0.3613], ["Ga", 0.9968, 0.4977, 0.0024], ["Ga", 0.1646, 0.8364, 0.0018], ["Ga", 0.9963, 0.0006, 0.9962], ["Ga", 0.1704, 0.335, 0.9982], ["Ga", 0.3261, 0.6644, 0.0028], ["Ga", 0.3331, 0.1661, 0.9991], ["Ga", 0.5007, 0.5019, 0.0005], ["Ga", 0.6672, 0.8336, 0.0024], ["Ga", 0.5017, 0.0017, 0.0026], ["Ga", 0.6651, 0.331, 0.9983], ["Ga", 0.8314, 0.6681, 0.9992], ["Ga", 0.8366, 0.1702, 0.9988], ["N", 0.1613, 0.6675, 0.0157], ["N", 0.3338, 0.0013, 0.0149], ["N", 0.166, 0.1644, 0.0135], ["N", 0.3329, 0.5015, 0.015], ["N", 0.4974, 0.8315, 0.0152], ["N", 0.5002, 0.3317, 0.0138], ["N", 0.6666, 0.6672, 0.0153], ["N", 0.8333, 0.0032, 0.014], ["N", 0.6704, 0.1687, 0.0145], ["N", 0.8287, 0.4992, 0.0137], ["N", 0.9971, 0.8355, 0.0141], ["N", 0.0029, 0.3339, 0.0146], ["Ga", 0.1657, 0.6669, 0.0594], ["Ga", 0.3332, 0.0009, 0.0589], ["Ga", 0.1662, 0.1659, 0.0575], ["Ga", 0.3329, 0.4992, 0.0586], ["Ga", 0.4999, 0.833, 0.0592], ["Ga", 0.5001, 0.3326, 0.058], ["Ga", 0.6668, 0.6663, 0.0588], ["Ga", 0.8347, 0.0014, 0.0581], ["Ga", 0.6684, 0.1679, 0.0585], ["Ga", 0.8318, 0.5, 0.0582], ["Ga", 0.9988, 0.8342, 0.058], ["Ga", 0.0009, 0.3328, 0.0584], ["N", 0.0, 0.5, 0.0731], ["N", 0.1667, 0.8333, 0.0731], ["N", 0.0, 0.0, 0.0731], ["N", 0.1667, 0.3333, 0.0731], ["N", 0.3333, 0.6667, 0.0731], ["N", 0.3333, 0.1667, 0.0731], ["N", 0.5, 0.5, 0.0731], ["N", 0.6667, 0.8333, 0.0731], ["N", 0.5, 0.0, 0.0731], ["N", 0.6667, 0.3333, 0.0731], ["N", 0.8333, 0.6667, 0.0731], ["N", 0.8333, 0.1667, 0.0731], ["Ga", 0.0, 0.5, 0.1172], ["Ga", 0.1667, 0.8333, 0.1172], ["Ga", 0.0, 0.0, 0.1172], ["Ga", 0.1667, 0.3333, 0.1172], ["Ga", 0.3333, 0.6667, 0.1172], ["Ga", 0.3333, 0.1667, 0.1172], ["Ga", 0.5, 0.5, 0.1172], ["Ga", 0.6667, 0.8333, 0.1172], ["Ga", 0.5, 0.0, 0.1172], ["Ga", 0.6667, 0.3333, 0.1172], ["Ga", 0.8333, 0.6667, 0.1172], ["Ga", 0.8333, 0.1667, 0.1172], ["N", 0.1667, 0.6667, 0.1317], ["N", 0.3333, 1.0, 0.1317], ["N", 0.1667, 0.1667, 0.1317], ["N", 0.3333, 0.5, 0.1317], ["N", 0.5, 0.8333, 0.1317], ["N", 0.5, 0.3333, 0.1317], ["N", 0.6667, 0.6667, 0.1317], ["N", 0.8333, 1.0, 0.1317], ["N", 0.6667, 0.1667, 0.1317], ["N", 0.8333, 0.5, 0.1317], ["N", 0.0, 0.8333, 0.1317], ["N", 1.0, 0.3333, 0.1317], ["Ga", 0.1667, 0.6667, 0.1759], ["Ga", 0.3333, 1.0, 0.1759], ["Ga", 0.1667, 0.1667, 0.1759], ["Ga", 0.3333, 0.5, 0.1759], ["Ga", 0.5, 0.8333, 0.1759], ["Ga", 0.5, 0.3333, 0.1759], ["Ga", 0.6667, 0.6667, 0.1759], ["Ga", 0.8333, 1.0, 0.1759], ["Ga", 0.6667, 0.1667, 0.1759], ["Ga", 0.8333, 0.5, 0.1759], ["Ga", 0.0, 0.8333, 0.1759], ["Ga", 1.0, 0.3333, 0.1759], ["N", 0.0, 0.5, 0.1903], ["N", 0.1667, 0.8333, 0.1903], ["N", 0.0, 0.0, 0.1903], ["N", 0.1667, 0.3333, 0.1903], ["N", 0.3333, 0.6667, 0.1903], ["N", 0.3333, 0.1667, 0.1903], ["N", 0.5, 0.5, 0.1903], ["N", 0.6667, 0.8333, 0.1903], ["N", 0.5, 0.0, 0.1903], ["N", 0.6667, 0.3333, 0.1903], ["N", 0.8333, 0.6667, 0.1903], ["N", 0.8333, 0.1667, 0.1903], ["Ga", 0.0, 0.5, 0.2345], ["Ga", 0.1667, 0.8333, 0.2345], ["Ga", 0.0, 0.0, 0.2345], ["Ga", 0.1667, 0.3333, 0.2345], ["Ga", 0.3333, 0.6667, 0.2345], ["Ga", 0.3333, 0.1667, 0.2345], ["Ga", 0.5, 0.5, 0.2345], ["Ga", 0.6667, 0.8333, 0.2345], ["Ga", 0.5, 0.0, 0.2345], ["Ga", 0.6667, 0.3333, 0.2345], ["Ga", 0.8333, 0.6667, 0.2345], ["Ga", 0.8333, 0.1667, 0.2345], ["N", 0.1667, 0.6667, 0.2489], ["N", 0.3333, 1.0, 0.2489], ["N", 0.1667, 0.1667, 0.2489], ["N", 0.3333, 0.5, 0.2489], ["N", 0.5, 0.8333, 0.2489], ["N", 0.5, 0.3333, 0.2489], ["N", 0.6667, 0.6667, 0.2489], ["N", 0.8333, 1.0, 0.2489], ["N", 0.6667, 0.1667, 0.2489], ["N", 0.8333, 0.5, 0.2489], ["N", 0.0, 0.8333, 0.2489], ["N", 1.0, 0.3333, 0.2489], ["H", 0.3333, 1.0, 0.272], ["H", 0.1667, 0.1667, 0.272], ["H", 0.3333, 0.5, 0.272], ["H", 0.5, 0.8333, 0.272], ["H", 0.6667, 0.6667, 0.272], ["H", 0.6667, 0.1667, 0.272], ["H", 0.8333, 0.5, 0.272], ["H", 0.0, 0.8333, 0.272], ["H", 1.0, 0.3333, 0.272], ["O", 0.8557, 0.1831, 0.672], ["Hf", 0.7563, 0.2803, 0.8188], ["O", 0.4807, 0.6505, 0.7219], ["O", 0.0048, 0.5465, 0.6741], ["O", 0.4709, 0.9461, 0.9082], ["N", 0.4705, 0.8402, 0.8549], ["O", 0.319, 0.0932, 0.7242], ["Hf", 0.4838, 0.8179, 0.9401], ["O", 0.9781, 0.5756, 0.7334], ["Hf", 0.7178, 0.1477, 0.7042], ["N", 0.7783, 0.7946, 0.7455], ["N", 0.9793, 0.9972, 0.9532], ["Hf", 0.033, 0.1966, 0.9314], ["O", 0.265, 0.1391, 0.8099], ["N", 0.1898, 0.3296, 0.9564], ["N", 0.5518, 0.152, 0.7997], ["O", 0.3275, 0.0049, 0.8464], ["Hf", 0.7814, 0.7868, 0.9299], ["O", 0.5436, 0.998, 0.6744], ["Hf", 0.4791, 0.2856, 0.8102], ["Zn", 0.7123, 0.4775, 0.7653], ["O", 0.3214, 0.048, 0.9004], ["O", 0.1601, 0.5013, 0.726], ["Hf", 0.3629, 0.3497, 0.9331], ["O", 0.4037, 0.3133, 0.8513], ["Hf", 0.3023, 0.8628, 0.8774], ["O", 0.123, 0.805, 0.904], ["O", 0.5581, 0.1616, 0.7241], ["Zn", 0.3016, 0.6711, 0.784], ["O", 0.9961, 0.332, 0.9043], ["O", 0.9481, 0.3833, 0.8413], ["Hf", 0.4078, 0.6361, 0.8726], ["O", 0.6582, 0.4852, 0.7243], ["O", 0.907, 0.1798, 0.7339], ["O", 0.0694, 0.8166, 0.7191], ["O", 0.4293, 0.4927, 0.8986], ["O", 0.3419, 0.1684, 0.672], ["O", 0.0667, 0.9399, 0.848], ["O", 0.0051, 0.7576, 0.7911], ["O", 0.5064, 0.995, 0.961], ["Zn", 0.0042, 0.1621, 0.6962], ["Hf", 0.6358, 0.6848, 0.8094], ["Hf", 0.1284, 0.6665, 0.9356], ["O", 0.5935, 0.7938, 0.9047], ["O", 0.2297, 0.4967, 0.8486], ["O", 0.1985, 0.8454, 0.6725], ["Hf", 0.5794, 0.4586, 0.8756], ["O", 0.8204, 0.7624, 0.8357], ["Hf", 0.8455, 0.3437, 0.9303], ["O", 0.4967, 0.4933, 0.96], ["O", 0.6693, 0.2996, 0.9565], ["O", 0.3401, 0.8669, 0.7943], ["O", 0.6642, 0.3791, 0.8417], ["O", 0.6819, 0.9588, 0.7183], ["Hf", 0.9767, 0.3911, 0.7535], ["Hf", 0.4914, 0.8263, 0.7009], ["O", 0.4815, 0.7204, 0.7968], ["O", 0.953, 0.8765, 0.9033], ["Hf", 0.7905, 0.9936, 0.7599], ["Hf", 0.8303, 0.4946, 0.699], ["O", 0.6894, 0.1799, 0.9047], ["Hf", 0.9431, 0.7405, 0.8715], ["O", 0.8409, 0.4378, 0.7849], ["O", 0.1623, 0.3326, 0.6747], ["O", 0.3061, 0.6847, 0.9609], ["O", 0.6048, 0.9922, 0.7673], ["O", 0.2125, 0.9778, 0.7688], ["O", 0.3205, 0.3283, 0.7254], ["Hf", 0.1383, 0.9802, 0.9287], ["O", 0.8029, 0.6487, 0.6771], ["Hf", 0.5432, 0.9398, 0.8119], ["O", 0.1607, 0.8398, 0.9596], ["Hf", 0.305, 0.4743, 0.7033], ["O", 0.951, 0.5398, 0.9051], ["N", 0.0929, 0.6964, 0.849], ["O", 0.6911, 0.096, 0.8405], ["Zn", 0.0045, 0.5966, 0.81], ["N", 0.1768, 0.1726, 0.9054], ["O", 0.5446, 0.5988, 0.8475], ["Hf", 0.4709, 0.2818, 0.7075], ["O", 0.3445, 0.157, 0.956], ["O", 0.9041, 0.2418, 0.7918], ["O", 0.1862, 0.3211, 0.7804], ["O", 0.7297, 0.9143, 0.8062], ["O", 0.6533, 0.8286, 0.9603], ["Hf", 0.9857, 0.8587, 0.7557], ["O", 0.7502, 0.6302, 0.8933], ["Hf", 0.1895, 0.913, 0.812], ["Hf", 0.2217, 0.177, 0.7618], ["O", 0.9781, 0.0094, 0.7841], ["O", 0.4844, 0.4758, 0.6786], ["O", 0.5946, 0.4987, 0.7937], ["O", 0.813, 0.3357, 0.7248], ["O", 0.6678, 0.3257, 0.6759], ["Hf", 0.6669, 0.6737, 0.7078], ["O", 0.8672, 0.2031, 0.9568], ["O", 0.8232, 0.9901, 0.8718], ["O", 0.821, 0.6818, 0.9581], ["O", 0.3186, 0.6625, 0.6766], ["N", 0.2604, 0.6593, 0.9004], ["Hf", 0.6499, 0.993, 0.88], ["O", 0.1171, 0.5241, 0.7886], ["O", 0.4383, 0.2535, 0.7644], ["O", 0.018, 0.0155, 0.6722], ["O", 0.991, 0.5008, 0.9604], ["O", 0.6324, 0.7826, 0.6742], ["O", 0.3417, 0.8258, 0.7281], ["Hf", 0.0751, 0.5118, 0.874], ["Hf", 0.434, 0.0485, 0.7588], ["Hf", 0.096, 0.343, 0.8166], ["O", 0.0715, 0.0546, 0.7293], ["Hf", 0.5052, 0.1398, 0.9282], ["O", 0.0784, 0.1815, 0.8411], ["Hf", 0.1674, 0.9955, 0.6945], ["Hf", 0.1536, 0.6896, 0.7071], ["O", 0.5223, 0.319, 0.909], ["Hf", 0.2339, 0.138, 0.863], ["Hf", 0.9094, 0.9813, 0.8331]]}, "definitions": "The barrier for holes is the channel's valence edge less the insulator's, and that for electrons is the insulator's conduction edge less the channel's. By our own rule, the glass's valence edge passes over one filled level for every 20 anions, which in oxides usually puts it 0.2 to 0.7 eV under the highest, and with nitrogen can put it further. Its conduction edge passes over up to as many empty levels that are spread over fewer than ten atoms.", "run_times": ["r²SCAN and HSE06 on the channel's crystal (4 atoms): 11 s on 16 vCPUs (Intel Xeon).", "melt, quench and vibrations of the glass with PET-MAD, 6 runs (104 atoms): 1,838 to 2,711 s each on 4 vCPUs (AMD EPYC).", "r²SCAN relaxation of the glass in the DFT code, 6 runs (104 atoms): 226 to 675 s each on 16 vCPUs (AMD EPYC, Intel Xeon).", "levels of the glass in the DFT code, once with HSE06 and twice with dielectric-dependent PBE0, 6 runs (104 atoms): 447 to 1,180 s each on 16 vCPUs (AMD EPYC, Intel Xeon).", "melt and quench of the insulator on the channel with PET-MAD, 10 runs (286 atoms): 739 to 1,872 s each on 16 vCPUs (AMD EPYC, Intel Xeon).", "r²SCAN relaxation of the stack in the DFT code, 10 runs (376 atoms): 419 to 1,129 s each on 16 vCPUs (AMD EPYC, Intel Xeon)."]}